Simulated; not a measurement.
{"material": "amorphous Co₈₄Hf₁₆", "nominal_atomic_percent": {"Co": 84.0, "Hf": 16.0}, "how_its_cells_were_made": "The learned potential PET-OMat-S 1.0 cooled 4 melts of about 100 atoms (starting temperature 1800 to 2000 K) at 14 to 16 K/ps, with its pressure corrected to DFT's, to 45% of their starting temperature, and then to 300 K in a few ps. VASP, in r²SCAN at one k-point, with collinear spin from a ferromagnetic start, then relaxed each glass's atoms and volume at 0 K. So fast a quench leaves more disorder than a real glass has, and the composition may really crystallise or unmix.", "cell": "Number 3 of 4. One cell's values scatter about the glass's.", "atoms_in_the_cell": {"Co": 84, "Hf": 16}, "structure": {"method": "A learned potential's quench, relaxed in r²SCAN by VASP.", "cubic_cell_side_angstrom": 10.762, "positions_angstrom": {"Co": [[7.97, 8.72, 0.25], [6.1, 5.63, 9.23], [1.69, 6.5, 4.46], [5.15, 1.49, 5.16], [5.7, 3.25, 3.59], [5.61, 2.25, 7.58], [5.06, 7.75, 2.54], [2.69, 4.31, 10.67], [2.75, 5.02, 5.91], [3.53, 8.26, 0.38], [0.06, 8.06, 6.43], [1.23, 9.04, 1.56], [1.86, 0.54, 2.82], [8.33, 4.09, 0.66], [7.35, 8.05, 2.47], [1.64, 3.31, 7.0], [8.82, 4.75, 6.07], [6.49, 4.35, 7.36], [6.25, 8.69, 6.69], [6.43, 7.35, 4.68], [6.72, 5.09, 5.01], [10.32, 10.76, 3.01], [9.17, 6.02, 2.08], [2.22, 4.88, 2.49], [8.33, 4.99, 8.87], [7.36, 6.46, 6.88], [7.58, 7.6, 8.91], [4.75, 3.73, 5.84], [7.99, 10.4, 2.23], [10.13, 10.17, 5.87], [1.02, 3.33, 9.5], [3.68, 7.98, 4.75], [3.78, 4.06, 8.04], [1.33, 9.43, 9.96], [7.09, 2.84, 5.54], [2.85, 10.66, 0.74], [0.41, 5.58, 6.22], [5.92, 7.18, 0.38], [2.16, 7.27, 6.65], [9.92, 9.91, 0.73], [0.52, 6.74, 2.33], [6.86, 5.76, 2.63], [10.4, 5.51, 9.91], [9.19, 1.78, 1.73], [8.13, 1.11, 8.72], [3.48, 9.53, 2.71], [5.78, 1.06, 9.55], [1.74, 6.64, 0.18], [8.05, 0.36, 10.74], [0.14, 4.86, 3.86], [9.35, 1.37, 4.7], [1.86, 5.5, 8.41], [4.04, 5.91, 1.21], [3.21, 1.76, 6.55], [3.24, 10.75, 4.95], [8.43, 2.9, 7.41], [8.52, 8.52, 6.53], [9.67, 8.49, 2.47], [10.2, 7.63, 0.16], [5.24, 8.09, 9.11], [9.43, 2.87, 9.83], [10.55, 3.23, 5.51], [7.16, 1.19, 3.76], [4.34, 1.14, 2.84], [2.9, 7.9, 8.8], [2.72, 7.34, 2.49], [3.96, 10.06, 9.35], [9.55, 6.6, 7.71], [8.08, 6.33, 0.11], [4.85, 3.47, 9.99], [0.34, 2.37, 3.18], [10.36, 4.25, 7.91], [2.29, 2.43, 1.36], [6.71, 9.84, 8.85], [3.93, 6.06, 9.7], [3.97, 8.84, 6.89], [4.3, 3.6, 1.81], [4.81, 0.11, 7.23], [1.01, 1.0, 5.17], [4.33, 1.53, 0.49], [7.07, 3.13, 9.52], [6.11, 4.77, 0.69], [8.4, 9.53, 4.36], [0.63, 7.48, 8.76]], "Hf": [[5.59, 9.9, 0.87], [4.39, 5.55, 3.83], [0.12, 4.07, 1.23], [2.75, 2.86, 4.16], [0.42, 1.08, 0.13], [2.94, 1.71, 9.1], [9.18, 6.84, 4.55], [7.49, 0.35, 6.45], [4.75, 6.35, 6.93], [5.65, 9.81, 4.25], [6.65, 2.14, 1.32], [1.83, 10.03, 7.34], [1.21, 9.07, 4.24], [10.57, 1.52, 7.63], [8.53, 3.72, 3.45], [9.54, 9.51, 8.8]]}}, "density": {"method": "The volume that VASP's r²SCAN gave after the learned potential's quench.", "known_error": "Against 31 measured amorphous metals it was 3% high on average, and its root-mean-square error in a change was 9%.", "g_per_cm3": 10.4}}